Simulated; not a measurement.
{"formula": "SrBeNpN3", "space_group": "P2_1/m", "property": "Bader charges", "method": {"name": "r²SCAN, with Bader's analysis of the density", "program": "our DFT code", "known_error": "In our tests on over 100 crystals, our DFT code's and VASP's mean charges of an element differed by 0.01 e in the median, and by about 0.3 e at most, in perchlorates, where our DFT code's match a calculation with all the electrons."}, "notes": ["Sites are numbered by element in the order of the structure's list, and are given only where an element's atoms differ by 0.05 e or more.", "A Bader charge is not an oxidation state: in a salt it's usually smaller, and in an alloy it also counts how the atoms share the space.", "Our own script averages the atoms' charges, and gives any maximum of the density on a bond between two like atoms of a non-metal or metalloid to those atoms.", "The values leave out spin–orbit coupling.", "The remaining notes are on the crystal's structure and ground state.", "A partly filled 5f shell has several states in r²SCAN, and a calculation can end in one that is up to 0.1 eV per atom above the lowest, with another gap and another ranking of the magnetic orders.", "The ground state's moments on neptunium are the spins alone, without the orbital moments that spin–orbit coupling brings. The real moments on neptunium, and their order, may be quite different, or they may vanish.", "r²SCAN puts the filled 5f levels of neptunium too high and the empty ones too low, so the real gap may be much wider than r²SCAN's.", "With spin–orbit coupling a gap in r²SCAN is usually too narrow, so it needn't be nearer the real one than the gap without.", "r²SCAN can choose the wrong magnetic order, or give one to a crystal that really has none."], "caution": "The crystal's structure or ground state is in some doubt; see the notes after the results.", "structure": {"cell": {"a": 7.098, "b": 3.444, "c": 7.343, "beta": 104.66}, "sites": [["Sr", "2e", 0.2278, 0.25, 0.1873], ["Be", "2e", 0.6016, 0.25, 0.0649], ["Np", "2e", 0.1696, 0.25, 0.6753], ["N", "2e", 0.469, 0.25, 0.8407], ["N", "2e", 0.8434, 0.25, 0.1242], ["N", "2e", 0.8682, 0.25, 0.5592]], "relaxed_in": "r²SCAN", "starting_structure": "a calculated one from the Alexandria database"}, "values": {"mean_charges_e": {"Sr": 1.52, "Be": 1.7, "Np": 2.22, "N": -1.81}, "charges_of_unlike_sites_e": {"N1": -2.06, "N2": -1.86, "N3": -1.51}, "mean_basin_volumes_Å3": {"Sr": 17.8, "Be": 1.6, "Np": 16.7, "N": 16.9}}, "ground_state": {"method": "r²SCAN", "program": "our DFT code", "energy_above_hull_meV_per_atom": null, "magnetic_order": "antiferromagnetic", "kind_of_order_is_decided_in_this_method": false}, "notes_on_the_results": {"notes": ["The remaining notes are on the crystal's structure and ground state.", "Against the structure on which the magnetic orders were first compared, the lowest one's relaxation strains the crystal by up to 1.4% and shifts atoms by up to 0.10 Å.", "A run with spin–orbit coupling can settle in several states, so it was started both afresh and from the saved density of a run without the coupling. The start from the density gives the values with the coupling, since it ended 50 meV per Np atom below the fresh start, which had a gap of 0.28 eV. These starts can't rule out a still lower state. Each run that read the density was on our DFT code, and its time includes a repeat of the run that saved it."]}, "run_times": {"this_property": ["Our DFT code, r²SCAN single point with Bader charges (12 atoms, 640 k-points, spin-polarised): 3.7 min on 16 vCPUs (Intel Xeon)."]}}